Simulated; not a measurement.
{"formula": "SrPd3Al2", "space_group": "P6/mmm", "property": "surface energy and work function", "of": {"face": "(1 0 -1 0)", "termination": "half a plane of SrPd, with Al at 1.65 Å beneath it as cut"}, "method": {"name": "r²SCAN on a slab", "program": "dft", "known_error": "In our r²SCAN tests, work functions were 0.2 eV too low on average and up to 0.7 (37 faces of 16 crystals), and five elements' mean surface energies within 21% of measurement; compounds' are untested."}, "notes": ["The surface stress is rough: in our test on one face of a metal, it went from 0.8 to 1.9 N/m with the mesh and the thickness.", "The cut leaves half of one plane on each side, and a face that ends in a whole plane can have very different values.", "The slab is bare and stoichiometric. A learned potential (PET-OMat) chose its cut and starting positions, from which r²SCAN relaxed it, with its middle held. A reconstruction may have been missed, and no other thickness was tried."], "structure": {"cell": {"a": 5.712, "c": 3.919}, "sites": [["Sr", "1a", 0, 0, 0], ["Pd", "3g", 0.5, 0, 0.5], ["Al", "2c", "1/3", "2/3", 0]], "relaxed_in": "r²SCAN", "starting_structure": "a calculated one from the Open Quantum Materials Database", "slab": {"atoms": 36, "thickness_A": 14.8, "surface_cell": {"a": 6.93, "b": 6.93, "gamma": 68.9}}}, "values": {"surface_energy_J_per_m2": 1.36, "work_function_eV": 2.66, "tensile_surface_stress_averaged_over_directions_N_per_m": 1.9, "outer_atoms_move_out_from_slab_middle_A": {"Sr": -0.2, "Pd": -0.14}}, "ground_state": {"method": "r²SCAN", "program": "dft", "energy_above_hull_meV_per_atom": 0, "magnetic_order": "none"}, "notes_on_the_results": {"notes": ["The cut breaks 26.8 Sr–Pd (3.46 Å), 13.4 Sr–Al (3.30 Å), 8.9 Pd–Al (2.56 Å), 8.9 Pd–Pd (2.86 Å) and 4.5 Sr–Sr (3.92 Å) bonds per nm², for the two new faces together.", "Another cut of this face gives 1.28 J/m², as the mean of its two sides."]}, "run_times": {"this_property": ["The learned potential PET-OMat, first guess at the structure, which DFT may not use (6 atoms): 8 s on 4 vCPUs (Intel Xeon).", "The learned potential PET-OMat, screening and relaxations of candidate slabs, 4 runs (at most 112 atoms): from 32 s (1 face) to 3.2 min (11 faces) on 16 vCPUs, summing to 5.1 min.", "r²SCAN relaxation in a fixed cell, 7 runs (cell with vacuum): from 38 s (24 atoms, 49 k-points, 4 steps) to 3.2 min (60 atoms, 21 k-points, 4 steps) on 16 vCPUs (Intel Xeon), summing to 11 min.", "r²SCAN single point, 11 runs: from 18 s (24 atoms, 100 k-points, cell with vacuum) to 3.7 min (60 atoms, 48 k-points, cell with vacuum) on 16 vCPUs (Intel Xeon), summing to 15 min.", "r²SCAN single point, 3 runs (6 atoms): from 14 s (1,700 k-points) to 61 s (2,200 k-points) on 4 vCPUs (Intel Xeon), summing to 2.2 min.", "Together these used 8.4 vCPU-hours.", "These runs were for 7 cuts of its faces together."]}}